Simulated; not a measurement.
{"formula": "SrIn2S4", "space_group": "Cccm", "property": "infrared spectrum", "method": {"name": "r²SCAN+rVV10, from the harmonic vibrations at Γ and the Born charges, with the response to a field in r²SCAN", "program": "dft", "known_error": "In our tests of r²SCAN on 200 measured infrared and Raman lines of 41 crystals, half of the frequencies were within 1.6% and nine in ten within 7%, soft ones worst, but no intensity was compared with a measurement."}, "notes": ["By symmetry, the optical modes are 5Ag + 6B1g + 5B2g + 5B3g, seen in Raman spectra alone; 3B1u + 6B2u + 6B3u, seen in infrared spectra alone; and 3Au, seen in neither.", "Only a few kinds of bond are examined in naming a mode's motion, so it may also stretch others.", "The lines are at their harmonic, transverse frequencies. Stability away from Γ wasn't calculated. Intensities are areas, averaged over directions and for a mole of the formula as it's written. A relative one has the largest as 100, and is null where symmetry forbids the line. Brackets give the direction of the field that is absorbed. Only the main shares of the kinetic energy are given.", "The remaining notes are on the crystal's structure and ground state.", "The gap in r²SCAN+rVV10 is typically 20 to 30% too narrow, by our tests."], "caution": "Some of these results are doubtful; see the notes after them.", "values": {"infrared_active_lines": 15, "strongest_line_cm-1": 229, "its_intensity_km_per_mol": 426, "total_intensity_km_per_mol": 2247, "highest_polar_longitudinal_frequency_cm-1": 353, "lines": [{"frequency_cm-1": 55, "symmetry": "B2u (∥ b)", "relative_intensity": 0, "raman_active": false, "kinetic_energy": "In 72%, S 28%"}, {"frequency_cm-1": 56, "symmetry": "B3g", "relative_intensity": null, "raman_active": true, "kinetic_energy": "In 68%, S 17%"}, {"frequency_cm-1": 56, "symmetry": "B3u (∥ a)", "relative_intensity": 0, "raman_active": false, "kinetic_energy": "In 72%, S 26%"}, {"frequency_cm-1": 63, "symmetry": "B2g", "relative_intensity": null, "raman_active": true, "kinetic_energy": "In 66%, S 17%, Sr 17%"}, {"frequency_cm-1": 67, "symmetry": "B3g", "relative_intensity": null, "raman_active": true, "kinetic_energy": "Sr 78%"}, {"frequency_cm-1": 71, "symmetry": "Au", "relative_intensity": null, "raman_active": false, "kinetic_energy": "In 79%, S 21%"}, {"frequency_cm-1": 76, "symmetry": "B1g", "relative_intensity": null, "raman_active": true, "kinetic_energy": "In 92%"}, {"frequency_cm-1": 79, "symmetry": "Ag", "relative_intensity": null, "raman_active": true, "kinetic_energy": "In 93%"}, {"frequency_cm-1": 85, "symmetry": "B3u (∥ a)", "relative_intensity": 2, "raman_active": false, "kinetic_energy": "Sr 72%, In 17%"}, {"frequency_cm-1": 91, "symmetry": "B2g", "relative_intensity": null, "raman_active": true, "kinetic_energy": "Sr 69%, In 20%"}, {"frequency_cm-1": 105, "symmetry": "B2u (∥ b)", "relative_intensity": 5, "raman_active": false, "kinetic_energy": "Sr 70%, In 23%"}, {"frequency_cm-1": 107, "symmetry": "B1u (∥ c)", "relative_intensity": 2, "raman_active": false, "kinetic_energy": "Sr 61%, In 26%"}, {"frequency_cm-1": 136, "symmetry": "B1g", "relative_intensity": null, "raman_active": true, "kinetic_energy": "Sr 95%"}, {"frequency_cm-1": 155, "symmetry": "B2g", "relative_intensity": null, "raman_active": true, "kinetic_energy": "S 93%"}, {"frequency_cm-1": 161, "symmetry": "B3g", "relative_intensity": null, "raman_active": true, "kinetic_energy": "S 95%"}, {"frequency_cm-1": 162, "symmetry": "Ag", "relative_intensity": null, "raman_active": true, "kinetic_energy": "In 82%, S 18%"}, {"frequency_cm-1": 167, "symmetry": "B1g", "relative_intensity": null, "raman_active": true, "kinetic_energy": "In 77%, S 20%"}, {"frequency_cm-1": 167, "symmetry": "B3u (∥ a)", "relative_intensity": 20, "raman_active": false, "kinetic_energy": "S 79%"}, {"frequency_cm-1": 169, "symmetry": "B2u (∥ b)", "relative_intensity": 89, "raman_active": false, "kinetic_energy": "S 80%"}, {"frequency_cm-1": 172, "symmetry": "B3g", "relative_intensity": null, "raman_active": true, "kinetic_energy": "S 93%"}, {"frequency_cm-1": 181, "symmetry": "B2g", "relative_intensity": null, "raman_active": true, "kinetic_energy": "S 91%"}, {"frequency_cm-1": 194, "symmetry": "Au", "relative_intensity": null, "raman_active": false, "kinetic_energy": "S 100%"}, {"frequency_cm-1": 195, "symmetry": "B1u (∥ c)", "relative_intensity": 80, "raman_active": false, "kinetic_energy": "S 76%, Sr 19%"}, {"frequency_cm-1": 229, "symmetry": "B3u (∥ a)", "relative_intensity": 100, "raman_active": false, "kinetic_energy": "S 81%, In 19%", "motion": "stretches In–S"}, {"frequency_cm-1": 231, "symmetry": "B2u (∥ b)", "relative_intensity": 13, "raman_active": false, "kinetic_energy": "S 84%, In 15%", "motion": "stretches In–S"}, {"frequency_cm-1": 254, "symmetry": "B1g", "relative_intensity": null, "raman_active": true, "kinetic_energy": "S 92%", "motion": "stretches In–S"}, {"frequency_cm-1": 254, "symmetry": "Ag", "relative_intensity": null, "raman_active": true, "kinetic_energy": "S 93%", "motion": "stretches In–S"}, {"frequency_cm-1": 257, "symmetry": "B3g", "relative_intensity": null, "raman_active": true, "kinetic_energy": "S 84%, In 16%", "motion": "stretches In–S"}, {"frequency_cm-1": 265, "symmetry": "B3u (∥ a)", "relative_intensity": 32, "raman_active": false, "kinetic_energy": "S 94%", "motion": "stretches In–S"}, {"frequency_cm-1": 275, "symmetry": "B2g", "relative_intensity": null, "raman_active": true, "kinetic_energy": "S 89%", "motion": "stretches In–S"}, {"frequency_cm-1": 281, "symmetry": "B2u (∥ b)", "relative_intensity": 0, "raman_active": false, "kinetic_energy": "S 94%", "motion": "stretches In–S"}, {"frequency_cm-1": 298, "symmetry": "B1u (∥ c)", "relative_intensity": 66, "raman_active": false, "kinetic_energy": "S 83%, In 17%", "motion": "stretches In–S"}, {"frequency_cm-1": 317, "symmetry": "B3u (∥ a)", "relative_intensity": 70, "raman_active": false, "kinetic_energy": "S 79%, In 21%", "motion": "stretches In–S"}, {"frequency_cm-1": 319, "symmetry": "B2u (∥ b)", "relative_intensity": 48, "raman_active": false, "kinetic_energy": "S 79%, In 21%", "motion": "stretches In–S"}, {"frequency_cm-1": 324, "symmetry": "Ag", "relative_intensity": null, "raman_active": true, "kinetic_energy": "S 99%", "motion": "stretches In–S"}, {"frequency_cm-1": 328, "symmetry": "B1g", "relative_intensity": null, "raman_active": true, "kinetic_energy": "S 96%", "motion": "stretches In–S"}, {"frequency_cm-1": 332, "symmetry": "Au", "relative_intensity": null, "raman_active": false, "kinetic_energy": "S 79%, In 21%", "motion": "stretches In–S"}, {"frequency_cm-1": 366, "symmetry": "B1g", "relative_intensity": null, "raman_active": true, "kinetic_energy": "S 82%, In 18%", "motion": "stretches In–S"}, {"frequency_cm-1": 373, "symmetry": "Ag", "relative_intensity": null, "raman_active": true, "kinetic_energy": "S 83%, In 17%", "motion": "stretches In–S"}]}, "structure": {"cell": {"a": 6.543, "b": 10.41, "c": 10.543}, "sites": [["Sr", "4a", 0, 0, 0.25], ["In", "8l", 0.0034, 0.2772, 0], ["S", "8k", 0.25, 0.25, 0.1774], ["S", "8l", 0.2176, 0.9262, 0]], "relaxed_in": "r²SCAN+rVV10", "starting_structure": "a calculated one from the Open Quantum Materials Database"}, "ground_state": {"method": "r²SCAN+rVV10", "program": "dft", "energy_above_hull_meV_per_atom": 16, "magnetic_order": "none"}, "notes_on_the_results": {"notes": ["The second strongest line, at 169 cm⁻¹, is 89% as strong as the strongest, so a small error could make them change places.", "The Born charges, as means over directions and each element's atoms, are 2.56 for Sr, 2.85 for In and −2.06 for S. A line's dipole needn't follow from the mean Born charges, since their principal values run from 2.34 to 3.68 for In and from −2.43 to −1.55 for S.", "The remaining notes are on the crystal's structure and ground state.", "The crystal lies 16 meV per atom above another structure of this formula, a measured one (COD 8104369) in space group Fddd."]}, "run_times": {"this_property": ["r²SCAN+rVV10 finite-difference Γ-point phonons with their ground state (14 atoms, 48 k-points): 78 s on 16 vCPUs (Intel Xeon).", "r²SCAN DFPT permittivity and Born charges with their ground state (14 atoms, 48 k-points, further k-points of its own for the field's response): 16 s on 16 vCPUs (AMD EPYC).", "Together these used 25 vCPU-minutes."]}}